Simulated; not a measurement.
{"material": "amorphous Ge₂₂Te₅₆S₁₁Se₁₁", "family": "selector and phase-change alloys", "design": {"base": "Te", "second": "Ge", "second_percent": 22, "third": "Se", "third_percent": 11, "fourth": "S", "fourth_percent": 11}, "nominal_atomic_percent": {"Ge": 22.0, "S": 11.0, "Se": 11.0, "Te": 56.0}, "method": "A learned potential (a NEP) cooled 6 melts of about 100 atoms (starting temperature 1200 K) at 0.7 K/ps, under 0.3 GPa, and another, PET-MAD, annealed them. r²SCAN+rVV10 then relaxed each glass's atoms and volume at 0 K. The melts were cooled under a load, which was chosen to bring six trial glasses near their measured densities. So fast a quench leaves more disorder than a real glass has, and the composition may really crystallise or unmix. VASP then calculated the cells in r²SCAN+rVV10 at one k-point, without spin. A cell counts as relaxed if no force is over 0.15 eV/Å. A learned potential proposes how the ions follow a strain or a field, and directions in which it slides are pinned. That can leave one cell's modulus a fifth too high. The moduli are Voigt's averages, an upper bound. Neighbours are counted within 0.4 Å of the sum of their covalent radii but not across four-membered rings, and their means are over the atoms. The mean bond length averages each kind of bond's median. The formation energy is from the elements' crystals and molecules, whose runs had their own cutoff and k-meshes, with no correction. The electrons' responses are plain r²SCAN's. The spectrum is of independent electrons on a finer mesh, with the empty bands raised by HSE06's shift. Tauc's line is fitted where α is 100,000 to 400,000 per cm. The index is at 1550 nm, from that spectrum alone. The index leaves out the defects' absorption, below the Tauc gap or under 0.25 eV in r²SCAN. From that cut up to the foot of the range of Tauc's fit, or to 0.2 eV above the cut if that is higher, ε₂ is capped by a curve of Tauc's form, (1 − cut/E)², which is scaled to meet the spectrum there, so that ε₂ falls to zero with no step. That shape is a choice. The index's standard error holds the cut and the cap still. A nearly gapless cell's index can be a fifth from the others'.", "check_against_measurements": {"summary": "Against measurements on chalcogenide films and glasses, this method's mean error, and its root-mean-square error in a change, were: density 3% low and 4% (32 cases, and 1 with no value); Young's modulus 14% low and 20% (32 cases); index 7% high and 11% (18 cases); dielectric constant κ 4% high and 24% (8 cases, and 2 with no value); Tauc gap 22% low and 29% (27 cases). Over amorphous materials of all sorts, they were 1% high and 2% for 50 bond lengths, and 1% high and 13% for 53 coordination numbers. Between like materials the Tauc gap did no better than predicting no change. There were too few cases to judge dielectric constant κ. No formation energy or thermal conductivity was compared. The check didn't have the cap on the spectrum, so the errors with that are untested.", "properties": {"density": {"bar": "met", "least_change_taken_as_resolved": "10%"}, "Young's modulus": {"bar": "missed, with an error in a change of 20%, against a bar of 13% and 44% for predicting no change", "least_change_taken_as_resolved": "22%"}, "refractive index": {"bar": "missed, with an error in a change of 11%, against a bar of 3.5% and 22% for predicting no change", "least_change_taken_as_resolved": "13%"}, "mean bond length": {"bar": "missed, with an error in a change of 2.7% among films, against a bar of 2% and 22% for predicting no change", "least_change_taken_as_resolved": "4%"}, "mean coordination number": {"bar": "missed, with an error in a change of 13% (15% among films), against a bar of 10% and 69% for predicting no change", "least_change_taken_as_resolved": "17%"}}, "failed": {"Tauc gap, between like materials": "an error in a change of 29%, against a bar of 9% and 24% for predicting no change"}}, "density_g_per_cm3": {"mean": 4.942, "standard_error": 0.013, "cells": 6}, "youngs_modulus_gpa": null, "refractive_index": {"mean": 3.597, "standard_error": 0.017, "cells": 4}, "tauc_gap_ev": {"mean": 0.831, "standard_error": 0.037, "cells": 4}, "mean_coordination": {"mean": 2.54, "standard_error": 0.018, "cells": 6}, "mean_bond_length_angstrom": {"mean": 2.578, "standard_error": 0.004, "cells": 6}, "formation_energy_ev_per_atom": {"mean": -0.024, "standard_error": 0.002, "cells": 6}, "reuss_lower_bound_on_youngs_modulus_gpa": null, "neighbours": {"Ge": {"Ge": {"number": 0.121, "median_distance_angstrom": 2.51}, "S": {"number": 0.985, "median_distance_angstrom": 2.25}, "Se": {"number": 0.902, "median_distance_angstrom": 2.394}, "Te": {"number": 1.932, "median_distance_angstrom": 2.621}}, "S": {"Ge": {"number": 1.97, "median_distance_angstrom": 2.25}, "Te": {"number": 0.03, "median_distance_angstrom": 2.593}}, "Se": {"Ge": {"number": 1.803, "median_distance_angstrom": 2.394}, "Te": {"number": 0.212, "median_distance_angstrom": 2.576}}, "Te": {"Ge": {"number": 0.759, "median_distance_angstrom": 2.621}, "Se": {"number": 0.042, "median_distance_angstrom": 2.576}, "Te": {"number": 1.393, "median_distance_angstrom": 2.808}}}, "spectrum": {"note": "Near and below the gap it includes the defect states that so fast a quench leaves. There one cell's transition can dominate, and so coarse a mesh can exaggerate it.", "photon_energy_ev": [0.3, 0.8, 1.3, 1.8, 2.3, 2.8, 3.3, 3.8], "epsilon_2": [0.0, 2.09, 3.608, 9.431, 11.598, 12.052, 10.516, 8.821]}, "each_cells_hse06_gap_between_levels_at_gamma_ev": null, "hse06_shift_of_the_spectrum_ev": 0.353, "each_cells_refractive_index": [3.571, 3.639, 3.609, 3.57], "notes_on_the_results": {"why_null": "Values of each_cells_hse06_gap_between_levels_at_gamma_ev, youngs_modulus_gpa and reuss_lower_bound_on_youngs_modulus_gpa that aren't known to be sound are left out.", "remarks": ["Cell 1 gave no response to a field. Its gap in r²SCAN is under 0.25 eV, which is too narrow for a finite field.", "Cell 2 gave no response to a field. Its Born charges missed their sum rule by over 0.1 e an atom, as a stalled run's can, and it is left out.", "Cell 3 gave no response to a field. The electrons didn't reach self-consistency.", "Cell 4 gave no response to a field. Its gap in r²SCAN is under 0.25 eV, which is too narrow for a finite field.", "HSE06's highest filled and lowest empty levels at Γ may be a defect's.", "HSE06's shift is how much further apart it puts the six levels on each side of the gap, on average, than r²SCAN does.", "Tauc's line is fitted to the cells' mean r²SCAN spectrum of independent electrons, raised by HSE06's shift, where α is 100,000 to 400,000 cm⁻¹.", "The cells that have a spectrum have a mean density of 4.946 g/cm³.", "The index depends on the place and the shape of its cut. With a linear ramp from 0.2 eV below the cut to 0.2 eV above it, in place of the cap, it would be 3.687."]}, "run_times": ["melt and quench on a learned NEP in LAMMPS, and an anneal on PET-MAD-S 1.6, 6 runs (100 atoms): 835 to 1,040 s each on 4 vCPUs (AMD EPYC).", "r²SCAN+rVV10 relaxation in VASP, 6 runs (100 atoms): 784 to 1,508 s each on 16 vCPUs (AMD EPYC, Intel Xeon).", "r²SCAN response to a field in VASP, with no result, 3 runs: 185 to 9,989 s each on 16 vCPUs (AMD EPYC).", "r²SCAN+rVV10 elastic constants in VASP, 6 runs (100 atoms): 892 to 2,512 s each on 16 vCPUs (AMD EPYC, Intel Xeon).", "HSE06 levels in VASP, 4 runs (100 atoms): 152 to 476 s each on 16 vCPUs (AMD EPYC, Intel Xeon).", "r²SCAN optical spectrum in VASP, 4 runs (100 atoms): 613 to 1,160 s each on 16 vCPUs (AMD EPYC, Intel Xeon).", "r²SCAN response to a field in VASP (100 atoms): 3,542 s on 16 vCPUs (Intel Xeon)."]}